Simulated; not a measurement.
{"formula": "Pd8Pt2Zn", "space_group": "C2/m", "property": "orbital make-up of the electronic states", "method": {"name": "r²SCAN, with Löwdin's projections of the states", "program": "our DFT code", "known_error": "In our tests on 61 crystals, our DFT code and VASP agreed within 0.05 eV on a centre and 1 point on a share nine times in ten, but another choice of orbitals often changes a share by 10 to 60% of itself, and typically moves a centre by 0.1 eV, or by 0.3 for an early metal's d and 0.7 for a metal's p."}, "notes": ["Our DFT code projects the states on free atoms' orbitals, made orthogonal by Löwdin's method, and our own script averages over energy, so counts and shares are approximate.", "A shell's centre is the mean energy of the middle 80% of its filled states, over all its element's atoms, and its marks are the means around their 10% and 90% points. Its count includes its share of the bonds, so a formally empty shell has one too.", "In our tests against measurement (in arXiv:1505.05245 and arXiv:2007.11150), r²SCAN put the d states of Zn and Cd 1.6 to 3.2 eV too high.", "Energies are from the Fermi level, and states are counted down to −12 eV, or −17 for Zn 3d. A shell may have gaps between its marks, so its centre is a mean and needn't be a level. Weight in a distant band can pull a mark far out, and the centre too.", "Densities of states are of both spins, and are converged to about 5%, except beside narrow peaks and in dips. Those at the Fermi level are averaged over about 0.1 eV, so beside a steep edge they take in its tail.", "The rest of the states lies in shells that aren't named, such as most elements' outer s, or in no orbital, as between the atoms. Most metals' empty p shells aren't projected on, so their neighbours' counts and shares take in part of that weight.", "These states are calculated without spin–orbit coupling, which would split Pt 5d."], "caution": "The crystal's structure or ground state is in some doubt; see the notes after the results.", "values": {"filled_shells": {"Pd 4d": {"electrons_per_atom": 9.3, "centre_eV": -2.62, "lower_mark_eV": -4.8, "upper_mark_eV": -0.6}, "Pt 5d": {"electrons_per_atom": 9.0, "centre_eV": -3.01, "lower_mark_eV": -5.2, "upper_mark_eV": -0.5}, "Zn 3d": {"electrons_per_atom": 10.0, "centre_eV": -6.91, "lower_mark_eV": -7.0, "upper_mark_eV": -6.2}}, "states_at_the_fermi_level_per_eV_per_atom": 1.33, "mean_states_per_eV_per_atom_in_ranges_from_the_fermi_level": {"−1.5 to 0 eV": 1.6, "−0.3 to 0 eV": 1.63, "0 to 0.3 eV": 0.95, "0 to 1.5 eV": 0.42}, "shares_at_the_fermi_level_percent": {"Pd 4d": 72, "Pt 5d": 22, "the rest": 6}, "states_at_the_fermi_level_per_eV_per_atom_of_its_element": {"Pd 4d": 1.32, "Pt 5d": 1.64, "Zn 3d": 0.009}}, "structure": {"cell": {"a": 14.071, "b": 3.904, "c": 6.142, "beta": 105.07}, "sites": [["Pd", "4i", 0.0896, 0, 0.4469], ["Pd", "4i", 0.1805, 0, 0.9084], ["Pd", "4i", 0.3654, 0, 0.8237], ["Pd", "4i", 0.4561, 0, 0.2693], ["Pt", "4i", 0.2751, 0, 0.3673], ["Zn", "2a", 0, 0, 0]], "relaxed_in": "r²SCAN", "starting_structure": "a guess, made by putting other elements into another crystal's structure, and relaxing or resizing it with learned potentials"}, "ground_state": {"method": "r²SCAN", "program": "our DFT code", "energy_above_hull_meV_per_atom": 7, "magnetic_order": "ferromagnetic", "kind_of_order_is_decided_in_this_method": false}, "notes_on_the_results": {"notes": ["Within 1.5 eV of the Fermi level the density of states, per eV and atom and averaged over about 0.1 eV, is highest (1.73) at the lower end of that range. Within 1.5 eV of the Fermi level it is lowest (0.23) at +1.20 eV.", "The remaining notes are on the crystal's structure and ground state.", "The magnetic order is undecided, since the lowest states are too close to rank with confidence. DFT often gives a metal weak moments that the real one lacks, so this one's may not be real.", "The moments vanish in a run with spin–orbit coupling, so the magnetic order that is given may exist only without it."]}, "run_times": {"this_property": ["Our DFT code, r²SCAN single point with density of states (11 atoms, 600 k-points, 3,564-point k-mesh for the density of states, spin-polarised): 4.6 min on 16 vCPUs (AMD EPYC)."]}}